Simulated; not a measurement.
{"formula": "AgBiF4", "space_group": "P4/mmm", "property": "Seebeck coefficient against doping and temperature", "of": {"carriers": "holes"}, "method": {"name": "Boltzmann equation at a constant relaxation time, on r²SCAN's bands with spin–orbit coupling", "program": "The DFT code and BoltzTraP2 26.3.1", "known_error": "In our only tests with gaps over 1 eV in r²SCAN, on three oxides and TiCoSb, whose gaps reach 2.2 eV, it fell short of all 14 measured coefficients, typically by a third."}, "notes": ["BoltzTraP2 interpolated the bands from 88 k-points that symmetry leaves distinct, and misses further points near the edges by about 1 meV.", "Each mass is that of one parabolic band with as many holes and the same conductivity or Seebeck coefficient.", "The values without an axis are for grains of all orientations side by side.", "While one sign of carrier conducts, the coefficient depends on how the relaxation time changes with energy, and not on its length. The second set of values has scattering in proportion to the density of states, which in doped crystals missed measurements by more, nearly always falling short, and sometimes had the wrong sign.", "Doping only moves the Fermi level in the static crystal's bands, which is crude at 10²¹ per cm³. Phonon drag and polarons are left out, and whether the crystal can be so doped or so heated isn't calculated.", "The remaining notes are on the crystal's structure and ground state.", "r²SCAN puts Cu's and Ag's filled d levels too high, so such a compound's gap is typically 1 to 2 eV too narrow, and can close.", "With spin–orbit coupling a gap in r²SCAN is usually too narrow, so it needn't be nearer the real one than the gap without."], "caution": "Some of these results are doubtful; see the notes after them.", "values": {"net_doping_per_cm3": [1e+18, 1e+19, 1e+20, 1e+21], "seebeck_coefficient_microvolt_per_K": {"300 K": [806, 608, 411, 225], "600 K": [873, 674, 476, 278], "900 K": [900, 702, 504, 305]}, "seebeck_coefficient_with_scattering_by_density_of_states_microvolt_per_K": {"300 K": [714, 516, 320, 147], "600 K": [837, 639, 441, 249], "900 K": [833, 682, 484, 287]}, "seebeck_coefficient_by_axis_microvolt_per_K": {"a": {"300 K": [823, 625, 428, 242], "600 K": [878, 679, 481, 282], "900 K": [895, 697, 498, 299]}, "c": {"300 K": [759, 560, 363, 171], "600 K": [852, 653, 455, 261], "900 K": [922, 725, 527, 332]}}, "conductivity_over_relaxation_time_1e18_per_ohm_m_s": {"300 K": [0.0017, 0.017, 0.17, 1.5], "600 K": [0.0011, 0.011, 0.11, 1.1], "900 K": [0.00086, 0.0086, 0.086, 0.84]}, "conductivity_over_relaxation_time_by_axis_1e18_per_ohm_m_s": {"a": {"300 K": [0.0019, 0.019, 0.19, 1.8], "600 K": [0.0014, 0.014, 0.14, 1.3], "900 K": [0.001, 0.01, 0.1, 1.0]}, "c": {"300 K": [0.0014, 0.014, 0.14, 1.1], "600 K": [0.00065, 0.0065, 0.065, 0.6], "900 K": [0.0005, 0.005, 0.05, 0.49]}}, "fermi_level_below_the_valence_band_top_eV": {"300 K": [-0.18, -0.12, -0.06, 0.01], "600 K": [-0.42, -0.3, -0.18, -0.06], "900 K": [-0.68, -0.5, -0.32, -0.14]}, "conductivity_mass_in_electron_masses": {"300 K": [16, 16, 17, 18], "600 K": [25, 25, 25, 26], "900 K": [33, 33, 33, 34]}, "seebeck_mass_in_electron_masses": {"300 K": [11, 11, 11, 12], "600 K": [9.4, 9.4, 9.4, 9.2], "900 K": [7.8, 7.8, 7.8, 7.6]}, "highest_power_factor_over_relaxation_time_1e10_W_per_m_K2_s": {"300 K": 7.8, "600 K": 8.4, "900 K": 7.8}, "doping_at_that_power_factor_per_cm3": {"300 K": 1e+21, "600 K": 1e+21, "900 K": 1e+21}, "seebeck_coefficient_at_that_power_factor_microvolt_per_K": {"300 K": 225, "600 K": 278, "900 K": 305}, "gap_of_these_bands_eV": 1.92}, "structure": {"cell": {"a": 3.957, "c": 5.816}, "sites": [["Ag", "1a", 0, 0, 0], ["Bi", "1d", 0.5, 0.5, 0.5], ["F", "4i", 0, 0.5, 0.2734]], "relaxed_in": "r²SCAN", "starting_structure": "a calculated one, made by putting other elements into a structure from the Materials Project or the Crystallography Open Database and relaxing it with the learned potential PET-OMat"}, "ground_state": {"method": "r²SCAN", "program": "dft", "energy_above_hull_meV_per_atom": 19, "magnetic_order": "none"}, "notes_on_the_results": {"notes": ["The holes are so heavy that they may hop rather than move in bands, which the calculation assumes.", "The bands have a gap of 1.92 eV, against a gap of 2.41 eV without spin–orbit coupling.", "Within 0.3 eV of their top, the valence bands have maxima at Γ (one valley), at Γ (one valley, 0.18 eV lower) and at Z (one valley, 0.28 eV lower). Valleys with a barrier of under 15 meV between them count as one.", "At 900 K and light doping, the undoped crystal's own electrons and holes shrink the second set's values, which then hang on the gap.", "The highest power factor is sought among the dopings of 10¹⁷ to 10²¹ per cm³ that give the coefficient the carriers' own sign, and leave the Fermi level within 0.5 eV of the gap. At 300, 600 and 900 K it is still rising at one of those limits."]}, "run_times": {"this_property": ["r²SCAN+SOC single point with band energies, 3 runs (6 atoms, 96 k-points): from 11 s (bands at 19 k-points) to 17 s (bands at 50 k-points) on 4 vCPUs (AMD EPYC), summing to 40 s.", "BoltzTraP2, band interpolation and Boltzmann transport (6 atoms, 6 bands, 88 irreducible k-points): 6 s on 4 vCPUs (AMD EPYC).", "BoltzTraP2, band interpolation and search for valleys (6 atoms, 6 bands, 88 irreducible k-points): 3 s on 4 vCPUs (AMD EPYC).", "Together these used 3.3 vCPU-minutes."]}}